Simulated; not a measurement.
{"formula": "Sc3Co2Ga7", "space_group": "P2/m", "property": "relaxed structure and formation energy", "method": {"name": "r²SCAN", "program": "dft", "known_error": "On magnetic metals in our tests, it missed measured formation enthalpies by 0.08 eV per atom and volumes by 2% on average. Its competing phases and elements may have used any of our builds. Put on one zero, their energies agreed within 0.13 meV per atom in nine of ten, but about one magnetic run in fifty ended in another state."}, "notes": ["A learned potential took the relaxation's first steps, and DFT finished it. No distortion of lower symmetry was looked for, except any that an order of spins or orbitals brings, so the crystal may be unstable against one.", "The hull is built from a list of measured and predicted phases of these elements, in the same method. Most of those were relaxed by a learned potential and then loosely by DFT, which in a few left the potential's cell as it was.", "In our tests the cohesive energies of 22 transition metals missed by 0.4 eV per atom on average, and a compound carries its elements' errors in proportion.", "The states at the Fermi level are averaged over about 0.1 eV.", "A label such as Sc1 counts that element's sites, in the structure's order.", "The formation energy is relative to hcp Sc (ferromagnetic in r²SCAN, unlike the real metal; the moments lower that metal by about 40 meV per Sc atom), ferromagnetic fcc Co (lower in r²SCAN than its usual form) and α-Ga.", "Our list of phases has no other structure of this formula, so none was compared.", "r²SCAN puts the magnetic metals Cr, Fe and Co too low in energy beside many of their compounds, so one that has been made can seem unstable, most of all where that element is among its competing phases. In our tests, the formation energies of CoSb, Co₂P, Zr₂Co, HfCo₂, FeGe, FeSi and Cr₃Si lay about 0.1 to 0.2 eV per atom above measured ones, but those of Pt's alloys with Cr or Fe (CrPt₃, FePt, FePt₃ and Fe₃Pt) lay about as far below."], "caution": "Some of these results are doubtful; see the notes after them.", "structure": {"cell": {"a": 3.994, "b": 3.971, "c": 12.709, "beta": 98.98}, "sites": [["Sc", "1a", 0, 0, 0], ["Sc", "2n", 0.3175, 0.5, 0.6388], ["Co", "2m", 0.1284, 0, 0.261], ["Ga", "1e", 0.5, 0.5, 0], ["Ga", "2m", 0.2219, 0, 0.443], ["Ga", "2m", 0.4174, 0, 0.8318], ["Ga", "2n", 0.0831, 0.5, 0.1676]], "relaxed_in": "r²SCAN", "before_relaxation": {"source": "a calculated one from the Alexandria database", "space_group": "P2/m", "cell": {"a": 4.022, "b": 3.966, "c": 12.908, "beta": 98.93}, "sites": [["Sc", "1a", 0, 0, 0], ["Sc", "2n", 0.3198, 0.5, 0.6412], ["Co", "2m", 0.1292, 0, 0.2624], ["Ga", "1e", 0.5, 0.5, 0], ["Ga", "2m", 0.2217, 0, 0.4427], ["Ga", "2m", 0.4179, 0, 0.8326], ["Ga", "2n", 0.0816, 0.5, 0.1661]]}}, "values": {"formation_energy_eV_per_atom": -0.476, "energy_above_hull_meV_per_atom": 74, "cohesive_energy_eV_per_atom": 3.93, "band_gap_eV": 0.0, "states_at_fermi_level_per_eV_per_atom": 0.45, "unenhanced_sommerfeld_coefficient_mJ_per_K2_per_mol_of_atoms": 1.07, "density_g_per_cm3": 6.18, "volume_Å3_per_atom": 16.59, "magnetic_order": "antiferromagnetic", "kind_of_order_is_decided_in_this_method": true, "net_moment_μB_per_formula_unit": 0.0, "dimensions_of_bonding": 3, "is_polar": false, "nearest_neighbours_Å": {"Co–Ga": 2.29, "Sc–Ga": 2.82}, "neighbours": {"Sc1": "12 Ga at 2.82 to 2.91 Å", "Sc2": "10 Ga at 2.99 to 3.16 Å and 4 Co (2 at 3.07 and 2 at 3.10 Å)", "Co": "5 Ga (1 at 2.29 and 4 at 2.31 Å) and 4 Sc (2 at 3.07 and 2 at 3.10 Å)", "Ga1": "4 Sc at 2.82 Å and 8 Ga at 2.90 Å [cuboctahedron]", "Ga2": "1 Co at 2.29 Å, 2 Ga at 2.46 Å and 6 Sc (2 at 2.99, 2 at 3.00 and 2 at 3.16 Å)", "Ga3 and Ga4": "2 Co at 2.31 Å (119 to 120° apart), 6 Ga at 2.81 to 2.90 Å and 4 Sc at 2.89 to 3.15 Å [distorted cuboctahedron]"}, "shortest_distances_of_other_pairs_Å": {"Sc–Sc": 3.97, "Co–Co": 3.97}, "lowest_mixture_of_other_formulas": [{"formula": "Sc3CoGa5", "space_group": "P-62m", "share_of_atoms": 0.58, "formation_energy_eV_per_atom": -0.651, "structure_is_by_analogy": true}, {"formula": "Sc2Co3Ga9", "space_group": "Cmcm", "share_of_atoms": 0.371, "formation_energy_eV_per_atom": -0.427, "structure_is_by_analogy": true}, {"formula": "ScCo6Ga6", "space_group": "Immm", "share_of_atoms": 0.049, "formation_energy_eV_per_atom": -0.296, "structure_is_by_analogy": true}], "energy_above_that_mixture_meV_per_atom": 74}, "notes_on_the_results": {"notes": ["Only some starts reach its moments, and DFT often gives such a metal moments that the real one lacks, so this one's may not be real."]}, "run_times": {"relaxation_and_ground_state": ["The learned potential PET-OMat, first guess at the structure, which DFT may not use (12 atoms): 11 s on 4 vCPUs (AMD EPYC).", "r²SCAN single point, 4 runs (12 atoms): from 21 s (168 k-points, light settings) to 33 s (48 k-points, spin-polarised) on 4 vCPUs (Intel Xeon), summing to 1.8 min.", "r²SCAN single point, 15 runs (spin-polarised): from 7 s (12 atoms, 168 k-points, light settings) to 2.0 min (24 atoms, 243 k-points) on 16 vCPUs, summing to 8.8 min.", "r²SCAN relaxation, 5 runs: from 13 s (12 atoms, 196 k-points, 7 steps) to 2.2 min (24 atoms, 96 k-points, spin-polarised, 4 steps) on 16 vCPUs, summing to 4.2 min.", "r²SCAN single point with band energies (24 atoms, 243 k-points, bands at 164 k-points, spin-polarised): 4.1 min on 16 vCPUs (Intel Xeon).", "Together these used 4.7 vCPU-hours."]}}